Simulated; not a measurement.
{"formula": "Ag2HfAs2O6", "space_group": "C2/m", "property": "electric field gradients and quadrupole couplings", "method": {"name": "r²SCAN", "program": "dft", "known_error": "In our tests on 74 crystals, 83 quadrupole couplings of various elements lay typically 10% from the measured ones, and within 25% four times in five, though small ones can be far off."}, "notes": ["The gradients are for atoms at rest. Vzz is the tensor's principal value of largest size. A coupling is the size of eQVzz/h, for the isotope's tabulated quadrupole moment Q (Stone, IAEA, INDC(NDS)-0833, 2021). A site's number counts its element's sites in the structure's order.", "Spin–orbit coupling is left out, which can move the gradients at and beside Hf. In our tests it moved some heavy elements' by next to nothing, and Bi's in Bi₂Se₃ by over half.", "The remaining notes are on the crystal's structure and ground state.", "r²SCAN puts Cu's and Ag's filled d levels too high, so such a compound's gap is typically 0.8 to 1.5 eV too narrow, and can close."], "caution": "Some of these results are doubtful; see the notes after them.", "values": {"sites": {"Ag": {"Vzz_1e21_V_per_m2": 14.3, "asymmetry": 0.95}, "Hf": {"Vzz_1e21_V_per_m2": -17.5, "asymmetry": 0.27, "isotope": "177Hf", "quadrupole_coupling_size_MHz": 1425, "highest_NQR_line_MHz": 303}, "As": {"Vzz_1e21_V_per_m2": -17.6, "asymmetry": 0.16, "Vzz_axis": "at 54° to its shortest bond (to O)", "isotope": "75As", "quadrupole_coupling_size_MHz": 133, "highest_NQR_line_MHz": 66.6}, "O1": {"Vzz_1e21_V_per_m2": 11.2, "asymmetry": 0.11, "isotope": "17O", "quadrupole_coupling_size_MHz": 6.92, "highest_NQR_line_MHz": 2.07}, "O2": {"Vzz_1e21_V_per_m2": 10.1, "asymmetry": 0.4, "isotope": "17O", "quadrupole_coupling_size_MHz": 6.27, "highest_NQR_line_MHz": 1.83}}}, "structure": {"cell": {"a": 8.854, "b": 5.564, "c": 7.805, "beta": 104.88}, "sites": [["Ag", "4i", 0.145, 0, 0.4461], ["Hf", "2a", 0, 0, 0], ["As", "4i", 0.2889, 0, 0.758], ["O", "4i", 0.206, 0, 0.9308], ["O", "8j", 0.0846, 0.2543, 0.2004]], "relaxed_in": "r²SCAN", "starting_structure": "a calculated one from the Alexandria database"}, "ground_state": {"method": "r²SCAN", "program": "dft", "energy_above_hull_meV_per_atom": 84, "magnetic_order": "none"}, "notes_on_the_results": {"notes": ["By Löwdin's projections, As's p orbital along the axis of Vzz holds 1.02 electrons, and the two across it 0.63 each on average. These counts move charge from anions to cations, so they compare only between sites with like neighbours, and to about 0.03 electron. In our tests such counts followed large changes of a gradient, but not always those of about 10%.", "Where the asymmetry is near 1, Vzz's sign and axis say little."]}, "run_times": {"this_property": ["r²SCAN single point with electric field gradients (11 atoms, 196 k-points): 19 s on 4 vCPUs (AMD EPYC).", "r²SCAN single point (11 atoms, 196 k-points): 24 s on 4 vCPUs (AMD EPYC).", "Together these used 2.9 vCPU-minutes."]}}